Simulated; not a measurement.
{"formula": "SnO", "space_group": "Pmn2_1", "property": "point defect", "of": {"defect": "In on Sn's site"}, "method": {"name": "HSE06 supercell at one k-point, with the atoms held where r²SCAN+rVV10 left them after a search in PBEsol, and corrected for its size", "program": "VASP 6.6.1, with our DFT code for the band gap and the permittivities, and pydefect 0.10.1 for the correction", "known_error": "Twenty donors' levels were 0.13 eV from measured ones on average, but the eight deeper than 0.1 eV were 0.3 off and the worst 1.2; it binds localised holes less deeply than our study in r²SCAN, by up to 2 eV in the widest gaps."}, "notes": ["Charges from +1 to −1 were calculated, in a supercell of 48 atoms whose images lie 9.9 Å apart. There, at one mean-value k-point, away from Γ, VASP relaxed nine defect structures with PBEsol, and then, with r²SCAN+rVV10, the best at each charge that the defect held. A relaxation stops, often at its first step in the second functional, once it is predicted to gain under 4 meV more in the first or 8 meV in the second, and that gain is counted. One that runs out of steps may have up to 50 meV left. The size correction (after Kumagai and Oba) uses a static permittivity of 9.5 to 13.9 by axis.", "Only the nearest neighbours are listed, so longer bonds may be left out.", "The remaining notes are on the crystal's structure and ground state.", "A real form can lie above another if it is made at high pressure or temperature. DFT can also misrank two forms, as r²SCAN puts rutile above anatase, and hcp Co above bcc.", "The gap in r²SCAN+rVV10 is typically 20 to 30% too narrow, by our tests."], "caution": "Some of these results are doubtful; see the notes after them.", "structure": {"cell": {"a": 3.303, "b": 5.757, "c": 4.001}, "sites": [["Sn", "2a", 0, 0.2295, 0], ["O", "2a", 0, 0.8936, 0.2156]], "relaxed_in": "r²SCAN+rVV10", "starting_structure": "a calculated one from the Materials Project"}, "values": {"host_band_gap_eV": 2.08, "stable_charges": [1, 0, -1], "transition_levels": [{"charges": "+1/0", "above_valence_band_eV": 0.2, "below_conduction_band_eV": 1.88}, {"charges": "0/-1", "above_valence_band_eV": 0.84, "below_conduction_band_eV": 1.24}]}, "ground_state": {"method": "r²SCAN+rVV10", "program": "our DFT code", "energy_above_hull_meV_per_atom": 130, "magnetic_order": "none"}, "notes_on_the_results": {"notes": ["VASP then ran HSE06 on four of the defect's structures and on the perfect cell, with the atoms held. Those are the states that were stable in r²SCAN or might become so, and the hybrid hasn't tested any other charge. The valence-band top is the perfect cell's highest level, moved by r²SCAN's step from its k-point to the true top, and the gap of 2.1 eV is HSE06's by our DFT code. These values leave out spin–orbit coupling, which narrows the ground state's gap by 0.08 eV.", "As the Fermi level rises through the gap, the defect's charge goes from +1 to 0, then −1. (+1/0) lies 0.20 eV above the valence-band top and 1.88 eV below the conduction-band bottom. (0/−1) lies 0.84 eV above the valence-band top and 1.24 eV below the conduction-band bottom.", "Counting from the valence-band top, the study from r²SCAN+rVV10's energies, in the same gap, has (+1/0) unsettled at 0.12 eV; (0/−1) at 0.92 eV. That study's energy at a charge of 0 isn't plain r²SCAN's, whose self-interaction tends to spread a carrier. The trapped hole's energy is taken from its orbital, as calculated in the same structure without that carrier. Not all of that study's levels are settled.", "At a charge of −1, it has 3 O at 2.31 Å, where Sn had 3 O at 2.12 Å. At a charge of 0, with one unpaired electron and 47% of the atoms' spin on one In, it has 3 O at 2.16 Å, where Sn had 3 O at 2.12 Å. At a charge of +1, it has 3 O at 2.10 to 2.15 Å, where Sn had 3 O at 2.12 Å, and lies 0.7 Å off the site.", "With self-interaction taken out, the study in r²SCAN traps a hole 0.92 eV from the valence-band top, at a charge of 0. Methods can differ by half an eV or more on such a carrier, even on one structure.", "The remaining notes are on the crystal's structure and ground state.", "Another structure of this formula, a measured one (COD 1100021) in space group P4/nmm, lies 91 meV per atom below the crystal."]}, "run_times": {"this_property": ["Our DFT code, r²SCAN single point, 2 runs (4 atoms): 3 s (120 k-points) and 7 s (490 k-points) on 4 vCPUs (Intel Xeon 6975P-C).", "Our DFT code, r²SCAN single point with band energies, 3 runs (4 atoms, 120 k-points): from 3 s (bands at 20 k-points) to 8 s (bands at 151 k-points) on 4 vCPUs, summing to 15 s.", "Our DFT code, HSE06 single point with band energies (4 atoms, 120 k-points, bands at 5 k-points): 32 s on 16 vCPUs (AMD EPYC).", "Our DFT code, r²SCAN single point with band energies (4 atoms, 315 k-points, bands at 4 k-points): 5 s on 4 vCPUs (AMD EPYC).", "Our DFT code, r²SCAN DFPT Γ-point phonons, permittivity and Born charges with their ground state (4 atoms, 180 k-points, further k-points of its own for the field's response): 30 s on 4 vCPUs (Intel Xeon 6975P-C).", "pydefect, finite-size charge corrections, 16 runs: 2 to 4 s each on 4 vCPUs, summing to 45 s.", "Its runs, timed or not, include those on the perfect crystal, and the semilocal search for the defect's structures."]}}